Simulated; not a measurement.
{"formula": "Li2SrHfF8", "space_group": "I-4", "property": "refractive index and optical absorption", "method": {"name": "r²SCAN by independent particles, moved to HSE06's gap, without excitons, local fields, phonons or spin–orbit coupling", "program": "dft", "known_error": "In our tests on 54 crystals with direct gaps over 1.2 eV, it missed the refractive index measured below the gap by 3% on average, while Abbe numbers were about a quarter too high, and absorption near the edge was often only half the measured."}, "notes": ["The onsets rest on HSE06's gap, which is too narrow in such halides, and leave out excitons, which lower a real edge and so take back part of that error. In our tests on five, that gap lay from 1.5 eV under the measured edge of absorption to 0.3 above it.", "Coordinates of k are in the reciprocal axes of the conventional cell.", "The remaining notes are on the crystal's structure and ground state.", "The gap of a halide in r²SCAN is typically 25 to 35% too narrow, by our tests."], "values": {"refractive_index_at_long_wavelengths": 1.48, "electronic_permittivity": 2.19, "refractive_index_at_589_nm": 1.49, "refractive_index_at_589_nm_by_polarisation": {"across c": 1.48, "along c": 1.49}, "birefringence_at_long_wavelengths": 0.008, "birefringence_at_589_nm": 0.009, "abbe_number": 100, "onset_of_direct_absorption_at_1_per_μm_eV": 9.52, "onset_above_band_gap_eV": 0.06, "onset_of_direct_absorption_at_10_per_μm_eV": 9.88, "direct_absorption_at_589_nm_per_μm": 0, "efficiency_of_an_ideal_solar_cell_0.5_μm_thick_by_direct_absorption_percent": 0.0}, "structure": {"cell": {"a": 5.157, "c": 10.922}, "sites": [["Li", "2a", 0, 0, 0], ["Li", "2c", 0, 0.5, 0.25], ["Sr", "2b", 0, 0, 0.5], ["Hf", "2d", 0, 0.5, 0.75], ["F", "8g", 0.1304, 0.2849, 0.9077], ["F", "8g", 0.1854, 0.7883, 0.3135]], "relaxed_in": "r²SCAN", "starting_structure": "a calculated one, made by putting other elements into a structure from the Materials Project or the Crystallography Open Database and relaxing it with the learned potential PET-OMat"}, "ground_state": {"method": "r²SCAN", "program": "dft", "energy_above_hull_meV_per_atom": 5, "magnetic_order": "none"}, "notes_on_the_results": {"notes": ["Every transition is moved up by 1.66 eV, which makes the least direct gap 9.52 eV, as in HSE06. The band gap in HSE06 is 9.46 eV, and without phonons nothing is absorbed between the two.", "The transition across r²SCAN's least direct gap, at a point near k = (0.6, 0.35, 0), is weak: its Kane energy 2|p|²/m is 0.01 eV, as a mean over polarisations (0.02 across c and 0.00 along c). The first transition at that point whose mean Kane energy is 1 eV or more lies 1.31 eV higher.", "The polarisations' onsets lie close together: their spread, from where one reaches 1 per μm to where all do, is 0.03 eV.", "Up to 17 eV, the mean ε₂, smoothed by 0.1 eV, has peaks of 0.37 at 9.9 eV and 3.7 at 13.5 eV."]}, "run_times": {"this_property": ["HSE06 single point with band energies (12 atoms, 32 k-points, bands at 4 k-points): 26 s on 16 vCPUs (Intel Xeon).", "r²SCAN single point with independent-particle optics (12 atoms, 128 k-points, 99 bands, k·p interpolation between the k-points): 62 s on 4 vCPUs (Intel Xeon).", "r²SCAN single point with independent-particle optics (12 atoms, 128 k-points, 1 k-point for the optics, 38 empty bands): 26 s on 4 vCPUs (Intel Xeon).", "Together these used 13 vCPU-minutes."]}}